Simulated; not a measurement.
{"step": "AlH(CH3)2* + RhCl3* → AlH(CH3)2Cl* + RhCl2*", "face": "RhAl(110)", "about": "Part of a network of reactions for the thermal atomic layer deposition of RhAl on itself. The slab was cut from the crystal at rev-vdW-DF2's lattice (a = 2.990 Å), and is 6.4 Å thick, with its lowest 50% of atoms held and Al and Rh outermost. In rev-vdW-DF2 it had the lowest surface energy of 8 endings of 5 low-index faces that aren't polar, each in its smallest cell, at chemical potentials midway between those of the film's equilibria with its two neighbouring solids. In rev-vdW-DF2's tests of this slab with Cl, CO and an adatom, a finer k-mesh than the energies' moved an energy of adsorption by up to 0.04 eV (2.3%), a wider cell (where the site was the same) by 0.009 eV (0.5%), and more held layers by 0.06 eV (3.7%), where the percentages are of those energies' mean size.", "method": "Plane-wave PAW DFT in our DFT code. rev-vdW-DF2 made the structures and vibrations, from starts that learned potentials proposed, and r²SCAN+rVV10, optB88-vdW and RPBE are single points on those structures. optB88-vdW is close kin to rev-vdW-DF2, so their agreement shows little, and RPBE has no dispersion, so it binds large fragments too weakly. A star marks what is adsorbed. Each fragment is alone in its cell on a clean face, where a film that grows is crowded and rough. Energies are electronic, with no zero-point energy unless they say so. The slab is Al32Rh32, with its lowest 32 atoms held, in a cell of 1.01 nm² by 25 Å, with a dipole correction. Its k-mesh is 2×2 shifted for structures and 3×3 for energies, which are extrapolated from a Gaussian smearing of 0.2 eV. Each energy had a search for lower electronic states. rev-vdW-DF2's also tested for a magnet, and the other methods have spin only where it found one. Wavenumbers are with the slab held still, so by the reduced mass the stretch of a bond to one of its atoms is too low, by up to about half where that atom is much the lighter. Reactants and products are each at their lowest found, and apart, from runs that aren't among those timed here. For a metal complex that any cycle doses, a whole silane, H2, O2, O3 and N2O, that is only among the forms in which it lands from the gas. Atoms count as bonded within 1.22 times the sum of their covalent radii plus 0.1 Å, and hollows of different stacking aren't told apart.", "search": "The learned potential PET-MAD began 36 scans and 80 guesses with the bonds half made, and refined the lowest. A second search began from a low pose of AlH(CH3)2* that DFT had relaxed. DFT tried 1 of the lowest paths, and a lower one may exist. Moves between sites and conformers are taken to be faster than the step. One calculator jumped between all these structures, which is the likely cause of any warning on its trajectory's energy.", "known_errors": ["Against 15 barriers of small molecules on Ru, Rh, Ir and NiAl, derived from measurements (three are those of functionals that match molecular beams, one of them RPBE), the mean absolute error was 0.41 eV (46% of the mean size) in rev-vdW-DF2, 0.50 (55%) in r²SCAN+rVV10, 0.35 (39%) in optB88-vdW and 0.16 (18%) in RPBE. On average rev-vdW-DF2 put the 7 from the gas 0.56 eV (77%) too low, the 5 splittings on the surface 0.29 eV (31%) too low and the 3 recombinations 0.28 eV (22%) too high. In rev-vdW-DF2, 29 differences between them of over 0.2 eV (0.87 on average) were 58% off, and 86% had the right sign. So rev-vdW-DF2 missed our pass mark (0.2 eV and 25%, with differences under 50% off and 85% right in sign). RPBE met it. Trends between faces are barely tested. No measured case had a halogen, a precursor or a large ligand, or was on Mo or a silicide.", "In all 26 whole reactions that were checked against tabulated enthalpies (of metal halides, carbonyls and RuO₄), all four methods put the way from the gaseous precursor to the film too far uphill, by a mean 1.6 to 1.9 eV a molecule (47% to 57% of the mean size). Their spread doesn't show this error, and how it's shared among the steps is unknown.", "A random 162 steps were searched again on PET-MAD alone, about three times as hard and from another seed. In rev-vdW-DF2 its top was over 0.1 eV lower (about 14% of a typical barrier) in 24, and that much higher in 11. Only 10 of the lower ones were converged saddles that lead to the products, and those were at most 0.5 eV lower.", "As a test of the program alone, VASP made r²SCAN+rVV10 single points on the same structures for 1099 steps of smaller fragments without spin. Its barriers differed from our DFT code's by a mean 0.004 eV (0.6% of their mean size), and by at most 0.03."], "outcome": "The top is a saddle that was converged on DFT's forces, with a negative curvature along its mode. DFT relaxations from its two sides gave the structures before and after it. Those could stop at 0.05 eV/Å, so either may be a shelf and no true minimum. It's the highest point of a path of several stages, not all of which DFT followed.", "top_above_the_reactants_eV": {"rev-vdW-DF2": 0.14, "r²SCAN+rVV10": 0.23, "optB88-vdW": 0.1, "RPBE": 0.22, "range": "0.13 eV, 75% of their mean size (0.13 eV without RPBE)"}, "reaction_energy_eV": {"rev-vdW-DF2": -0.98, "r²SCAN+rVV10": -0.98, "optB88-vdW": -0.93, "RPBE": -0.95, "range": "0.05 eV, 5% of their mean size (0.05 eV without RPBE)", "signs": "agree"}, "rates": {"about": "By transition-state theory, at kT/h over the highest in free energy of the top and the two sides, with no tunnelling, diffusion or count of equivalent paths. Where two fragments meet, a constant is per site, and is to be multiplied by both coverages. The adsorbate's atoms vibrate harmonically on a rigid slab, with imaginary modes and those under 50 cm⁻¹ raised to that, which understates the entropy of what is loosely bound.", "°C": [200, 300, 400], "forward": {"rev-vdW-DF2_zero_point_change_to_the_top_eV": 0.02, "rev-vdW-DF2_prefactor_over_the_top_at_300_°C_per_s": "1.2e+12", "log10_rate_constant_per_s": {"rev-vdW-DF2": [10.5, 10.7, 10.9], "r²SCAN+rVV10": [9.4, 9.9, 10.2], "optB88-vdW": [10.9, 11.1, 11.2], "RPBE": [9.6, 10.0, 10.3], "range": [1.5, 1.2, 1.0], "range_without_RPBE": [1.5, 1.2, 1.0]}}, "backward": {"rev-vdW-DF2_zero_point_change_to_the_top_eV": -0.02, "rev-vdW-DF2_prefactor_over_the_top_at_300_°C_per_s": "1.7e+13", "log10_rate_constant_per_s": {"rev-vdW-DF2": [1.5, 3.6, 5.1], "r²SCAN+rVV10": [0.5, 2.7, 4.3], "optB88-vdW": [2.5, 4.4, 5.7], "RPBE": [0.9, 3.1, 4.6], "range": [2.0, 1.7, 1.4], "range_without_RPBE": [2.0, 1.7, 1.4]}}}, "in_rev-vdW-DF2": {"apart": {"AlH(CH3)2*": "Al to 2 Al and 2 Rh; H to 1 Rh", "RhCl3*": "Rh to 2 Al and 1 Rh; Cl to 1 Rh; Cl to 1 Al and 1 Rh (×2)", "AlH(CH3)2Cl*": "Al to 2 Al and 2 Rh; C to 1 Rh; Cl to 1 Al; H to 1 Rh", "RhCl2*": "Rh to 2 Al and 2 Rh; Cl to 1 Rh (×2)"}, "along_the_path": {"before": {"eV_against_the_top_on_the_structures_mesh": -0.01, "parting_Rh11–Cl14_Å": 2.35, "forming_Al1–Cl14_Å": 3.8, "bonded": "Al to 2 Al and 2 Rh; H to 1 Rh; Rh to 2 Al and 2 Rh; Cl to 1 Al and 1 Rh (×2)"}, "top": {"eV_against_the_top_on_the_structures_mesh": 0.0, "parting_Rh11–Cl14_Å": 2.38, "forming_Al1–Cl14_Å": 3.32, "bonded": "Al to 2 Al and 2 Rh; H to 1 Rh; Rh to 2 Al and 2 Rh; Cl to 1 Al and 1 Rh (×2)"}, "after": {"eV_against_the_top_on_the_structures_mesh": -0.36, "parting_Rh11–Cl14_Å": 2.5, "forming_Al1–Cl14_Å": 2.3, "bonded": "Al to 1 Al and 1 Rh; H to 1 Rh; Rh to 2 Al and 2 Rh; Cl to 1 Rh; Cl to 1 Al and 1 Rh"}}, "at_the_top": {"bonds_to_the_slab_Å": {"Al1–Rh(s)": [2.6, 2.97], "Al1–Al(s)": [3.1, 3.13], "H10–Rh(s)": [1.64], "Rh11–Al(s)": [2.4, 2.48], "Rh11–Rh(s)": [2.92, 3.04], "Cl12–Rh(s)": [2.53], "Cl12–Al(s)": [2.76], "Cl13–Al(s)": [2.52], "Cl13–Rh(s)": [2.59]}, "own_bonds_Å": {"Al1–C2": 1.98, "Al1–C6": 1.97, "Al1–H10": 1.91, "Rh11–Cl12": 2.36, "Rh11–Cl13": 2.42, "Rh11–Cl14": 2.38}, "bader_charge_e": -1.35, "bader_charges_e": {"Al1": 2.13, "C2": -0.73, "C6": -0.73, "Rh11": -0.3, "Cl12": -0.43, "Cl13": -0.52, "Cl14": -0.5}, "work_function_eV": {"clean": 5.05, "with_it": 5.58}, "d_band_centre_of_the_bonded_atoms_when_clean_eV": -1.61, "largest_move_of_a_slab_atom_Å": 0.13, "wavenumbers_cm-1": "62i 35 48 67 70 80 88 93 110 128 131 142 146 157 178 187 201 208 227 234 271 273 548 567 584 623 658 697 823 1171 1177 1368 1379 1386 1393 1752 2900 2915 2966 2988 2990 2993", "structure_Å": "Al1 0.00 0.00 2.22; C2 -1.74 0.42 3.06; H3 -2.46 1.05 2.51; H4 -2.26 -0.52 3.30; H5 -1.52 0.95 4.01; C6 1.26 -1.08 3.29; H7 1.33 -0.62 4.29; H8 0.90 -2.11 3.42; H9 2.29 -1.13 2.88; H10 0.92 1.48 1.43; Rh11 0.61 4.56 1.84; Cl12 -1.65 3.91 2.11; Cl13 2.84 5.44 2.06; Cl14 1.22 2.86 3.39; Al(s) -1.89 0.94 -0.05; Al(s) 1.60 -1.52 0.01; Rh(s) -1.00 -1.47 -0.15; Rh(s) 0.73 0.91 -0.10; Al(s) 1.52 5.90 -0.04; Al(s) -0.09 3.31 -0.09; Rh(s) 2.50 3.31 -0.19; Rh(s) -1.04 5.87 -0.18; Rh(s) -2.72 3.44 -0.14; Rh(s) 4.18 5.73 -0.13"}}, "notes_on_the_results": {"doubts": ["AlH(CH3)2* is 0.44 eV higher in rev-vdW-DF2 in the lowest pose found with no bond past the usual limit.", "AlH(CH3)2Cl* is 1.09 eV higher in rev-vdW-DF2 in the lowest pose found with no bond past the usual limit."]}, "run_times": ["a search for a fragment's poses with the learned potential PET-MAD (74 atoms): 1,242 s on 16 vCPUs (Intel Xeon).", "a search for a step's saddles with the learned potential PET-MAD, 2 runs (78 atoms): 1,704 to 2,874 s each on 16 vCPUs (AMD EPYC, Intel Xeon).", "rev-vdW-DF2 search for a saddle and its ends in our DFT code, with the learned potential PET-MAD choosing the steps, 2 runs (78 atoms): 384 to 1,066 s each on 16 vCPUs (AMD EPYC).", "rev-vdW-DF2 relaxation of a slab in our DFT code (64 atoms): 21 s on 16 vCPUs (AMD EPYC).", "rev-vdW-DF2 single point on a slab in our DFT code, with a search for lower electronic states, 3 runs (64 to 78 atoms): 12 to 338 s each on 16 vCPUs (AMD EPYC, Intel Xeon).", "r²SCAN+rVV10 single point on a slab in our DFT code, with a search for lower electronic states, 2 runs (64 to 78 atoms): 72 to 115 s each on 16 vCPUs (AMD EPYC, Intel Xeon).", "optB88-vdW single point on a slab in our DFT code, with a search for lower electronic states, 2 runs (64 to 78 atoms): 21 to 52 s each on 16 vCPUs (AMD EPYC).", "RPBE single point on a slab in our DFT code, with a search for lower electronic states, 2 runs (64 to 78 atoms): 18 to 53 s each on 16 vCPUs (AMD EPYC, Intel Xeon).", "rev-vdW-DF2 relaxation of a held top in our DFT code, with the learned potential PET-MAD choosing the steps (78 atoms): 101 s on 16 vCPUs (AMD EPYC).", "rev-vdW-DF2 force constants of an adsorbate by finite differences in our DFT code, 3 runs (78 atoms): 237 to 891 s each on 16 vCPUs (AMD EPYC, Intel Xeon)."]}